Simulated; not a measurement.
{"formula": "SiC", "space_group": "R3m", "property": "Pockels effect", "method": {"name": "r²SCAN perturbation theory for χ⁽²⁾, the Raman tensors, the Born charges and the vibrations at Γ, in a clamped cell at 0 K and at low optical frequency", "program": "The DFT code for χ⁽²⁾, the Raman tensors and the refractive indices for the vibrations, the Born charges and the clamped permittivity for the crystal's structure, with our own scripts for combining those by Veithen, Gonze and Ghosez's formula", "known_error": "In our tests on ten bulk crystals with gaps over 1.5 eV in r²SCAN, a main entry was typically 16% from the measured one and 0.6 to 1.3 times it, but three or four times off against films of AlN and GaN, and other entries were rougher."}, "notes": ["r is in Voigt's notation, with x along a and z along c. Symmetry gives the entries that aren't listed, and all change sign in the inverted crystal.", "Each largest value is over all polarisations of the light and directions of the field. The field's sense, which isn't given, is the one that makes r positive, and its parts' signs follow that.", "A field E changes the refractive index n by −n³rE/2.", "The remaining notes are on the crystal's structure and ground state.", "The gap in r²SCAN is typically 20 to 30% too narrow, by our tests."], "structure": {"cell": {"a": 3.078, "c": 83.093}, "sites": [["Si", "3a", 0, 0, 0], ["Si", "3a", 0, 0, 0.0606], ["Si", "3a", 0, 0, 0.1213], ["Si", "3a", 0, 0, 0.2424], ["Si", "3a", 0, 0, 0.3031], ["Si", "3a", 0, 0, 0.4243], ["Si", "3a", 0, 0, 0.5152], ["Si", "3a", 0, 0, 0.6061], ["Si", "3a", 0, 0, 0.697], ["Si", "3a", 0, 0, 0.8182], ["Si", "3a", 0, 0, 0.8788], ["C", "3a", 0, 0, 0.0227], ["C", "3a", 0, 0, 0.0833], ["C", "3a", 0, 0, 0.144], ["C", "3a", 0, 0, 0.2652], ["C", "3a", 0, 0, 0.3258], ["C", "3a", 0, 0, 0.4471], ["C", "3a", 0, 0, 0.538], ["C", "3a", 0, 0, 0.6289], ["C", "3a", 0, 0, 0.7198], ["C", "3a", 0, 0, 0.8409], ["C", "3a", 0, 0, 0.9016]], "relaxed_in": "r²SCAN", "starting_structure": "a calculated one from the Materials Project"}, "values": {"largest_r_pm_per_V": 0.33, "largest_n3r_pm_per_V": 5.54, "largest_n3r_over_the_permittivity_along_the_field_pm_per_V": 0.56, "of_the_largest_r": {"light_polarised": "at θ = 60° from z and φ = 30° from x", "field": "at θ = 62° from z and φ = 30° from x", "electrons_part_pm_per_V": 0.54, "ions_part_pm_per_V": -0.21, "clamped_permittivity_along_the_field": 9.88, "vibrations_that_give_most": [{"frequency_cm-1": 800, "part_pm_per_V": -0.2, "kinetic_energy": "70% on C and 30% on Si"}]}, "r_pm_per_V": {"r51": 0.29, "r13": 0.29, "r33": -0.24, "r22": -0.04}, "electrons_parts_pm_per_V": {"r51": 0.53, "r13": 0.55, "r33": -0.92, "r22": -0.07}, "ions_parts_pm_per_V": {"r51": -0.24, "r13": -0.26, "r33": 0.68, "r22": 0.03}, "refractive_indices_for_light_polarised": {"across c": 2.562, "along c": 2.603}}, "measured": ["Measured on SiC (phase not stated): refractive index 2.648 (at 589 nm, in the basal plane).", "Measured on SiC (6-layer polytype, P63mc): refractive index 2.69 (at 589.3 nm, along c).", "Measured on SiC (phase not stated): refractive index 2.68 (at 496 nm, in the basal plane).", "Measured on SiC (phase not stated): refractive index 2.691 (at 589 nm, along c).", "Measured on SiC (phase not stated): refractive index 2.654 (single crystal, at 589 nm, in the basal plane, 298 K).", "Measured on SiC (hexagonal, P63mc): refractive index 2.69 (at 589 nm, along c, 298 K)."], "ground_state": {"method": "r²SCAN", "program": "dft", "energy_above_hull_meV_per_atom": 0, "magnetic_order": "none"}, "notes_on_the_results": {"notes": ["The electrons' response keeps r²SCAN's own gap, which is about 2.7 eV on its k-mesh, though a mesh can miss the band edges. The cell is clamped, as above its acoustic resonances, so the part that a piezoelectric strain adds is left out.", "The product n³r is largest for about the same light and field as r.", "The ratio of n³r to the clamped permittivity along the field is largest for about the same light and field as n³r. That permittivity is 9.82.", "The structure was relaxed with older ones. The vibrations and the Born charges have the older ones too."]}, "run_times": {"this_property": ["r²SCAN DFPT Γ-point phonons, permittivity and Born charges with their ground state (22 atoms, 64 k-points, further k-points of its own for the field's response): 52 s on 16 vCPUs (AMD EPYC).", "r²SCAN DFPT Raman tensors and χ⁽²⁾ with their ground state (22 atoms, 25 k-points, further k-points of its own for the field's response): 2.9 min on 16 vCPUs (Intel Xeon).", "Together these used 61 vCPU-minutes."]}}